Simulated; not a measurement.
{"formula": "Li2VF6", "space_group": "P4_2/mnm", "property": "Raman spectrum", "method": {"name": "harmonic modes at Γ, from force constants by displacements in r²SCAN+U", "program": "The DFT code, with our own scripts for the modes and their symmetries", "known_error": "In our tests on 11 magnets with a gap, ten of them with a U, half of 62 measured Raman lines were met within 1.2%, and nine in ten within 3.8%."}, "notes": ["Only a few kinds of bond are examined in naming a mode's motion, so it may also stretch others.", "Scattering by magnons is left out.", "The remaining notes are on the crystal's structure and ground state.", "In our tests on five chlorides and bromides, the gap in r²SCAN with a U was up to 1.5 eV too narrow. We have tested no fluoride, whose gap may be several eV too narrow.", "r²SCAN+U can choose the wrong magnetic order, or give one to a crystal that really has none.", "A U can give moments to a compound with one d electron that really has none, as it does the metal SrVO₃, and VO₂, whose ions really pair."], "caution": "The crystal's structure or ground state is in some doubt; see the notes after the results.", "values": {"lines_allowed_by_symmetry": 16, "strongest_line_cm-1": null, "strongest_line_percent_of_area": null, "strongest_line_efficiency_1e-9_per_cm_per_sr": null, "total_efficiency_1e-9_per_cm_per_sr": null, "lines": [{"frequency_cm-1": 68, "symmetry": "B1g", "kinetic_energy_and_motion": "F 100%; turns VF₆ groups"}, {"frequency_cm-1": 145, "symmetry": "Eg", "kinetic_energy_and_motion": "F 88%; turns VF₆ groups"}, {"frequency_cm-1": 180, "symmetry": "Eg", "kinetic_energy_and_motion": "F 92%; turns VF₆ groups"}, {"frequency_cm-1": 249, "symmetry": "Eg", "kinetic_energy_and_motion": "F 61%, Li 39%"}, {"frequency_cm-1": 270, "symmetry": "Eg", "kinetic_energy_and_motion": "F 55%, Li 45%"}, {"frequency_cm-1": 273, "symmetry": "B1g", "kinetic_energy_and_motion": "F 100%; bends VF₆ groups"}, {"frequency_cm-1": 303, "symmetry": "B2g", "kinetic_energy_and_motion": "F 87%; bends VF₆ groups"}, {"frequency_cm-1": 311, "symmetry": "A1g", "kinetic_energy_and_motion": "F 100%; bends VF₆ groups"}, {"frequency_cm-1": 350, "symmetry": "Eg", "kinetic_energy_and_motion": "Li 94%"}, {"frequency_cm-1": 368, "symmetry": "A1g", "kinetic_energy_and_motion": "Li 89%"}, {"frequency_cm-1": 433, "symmetry": "B2g", "kinetic_energy_and_motion": "F 60%, Li 40%"}, {"frequency_cm-1": 490, "symmetry": "Eg", "kinetic_energy_and_motion": "F 98%; stretches V–F antisymmetrically"}, {"frequency_cm-1": 504, "symmetry": "A1g", "kinetic_energy_and_motion": "F 89%; stretches V–F antisymmetrically"}, {"frequency_cm-1": 550, "symmetry": "B2g", "kinetic_energy_and_motion": "F 58%, Li 42%"}, {"frequency_cm-1": 616, "symmetry": "A1g", "kinetic_energy_and_motion": "F 100%; stretches V–F symmetrically"}, {"frequency_cm-1": 623, "symmetry": "B2g", "kinetic_energy_and_motion": "F 96%; stretches V–F symmetrically"}], "optical_modes_by_where_symmetry_allows_them": {"Raman": "4A1g + 2B1g + 4B2g + 6Eg", "infrared": "4A2u + 8Eu", "neither Raman nor infrared": "A1u + 2A2g + 5B1u + B2u"}}, "structure": {"cell": {"a": 4.566, "c": 8.921}, "sites": [["Li", "4e", 0, 0, 0.3321], ["V", "2a", 0, 0, 0], ["F", "4f", 0.2809, 0.2809, 0], ["F", "8j", 0.305, 0.305, 0.3453]], "relaxed_in": "r²SCAN+U (U = 1 eV on V)", "starting_structure": "a calculated one from the Materials Project"}, "ground_state": {"method": "r²SCAN+U", "program": "dft", "energy_above_hull_meV_per_atom": 0, "magnetic_order": "ferromagnetic", "kind_of_order_is_decided_in_this_method": false}, "notes_on_the_results": {"notes": ["The lines' areas aren't calculated. The DFT code gives a magnet's only in a GGA, and in PBEsol without a U this one has no gap, or almost none.", "A separate calculation of its harmonic spectrum, by frozen waves, found no imaginary mode at its own wavevectors.", "The remaining notes are on the crystal's structure and ground state.", "The magnetic order is undecided, since the lowest states are too close to rank with confidence."]}, "run_times": {"this_property": ["r²SCAN+U finite-difference Γ-point phonons with their ground state (18 atoms, 72 k-points, spin-polarised): 2.0 min on 16 vCPUs (Intel Xeon).", "PBEsol single point (18 atoms, 75 k-points, spin-polarised): 7 s on 4 vCPUs (Intel Xeon).", "Together these used 32 vCPU-minutes."]}}